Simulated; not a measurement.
{"formula": "Na2CaP2S6·8H2O", "space_group": "C2/c", "property": "one free layer's structure and bands, and the energy to peel it off the crystal", "method": {"name": "r²SCAN+rVV10, with HSE06 for the gap that is marked so", "program": "dft", "known_error": "In our tests its exfoliation energies lay within the wide scatter of measurements for three crystals and 35% under the one measurement for a fourth, the gaps of 11 monolayers were on average a fifth narrower than tunnelling spectra give on a substrate (which itself narrows them), and the ionisation energies of three dichalcogenides were within 0.15 eV of the usual values on a substrate, so that with the narrow gaps their affinities came out 0.4 to 0.6 eV too large, while wide-gap BN's ionisation energy was 1.5 eV too small. Those tests were all without HSE06."}, "notes": ["Energies are for each Å² that the layer has in the crystal.", "The layers touch through hydrogen atoms and may be held by hydrogen bonds, which hold none of the crystals in our tests.", "X lies along the layer's a, and Y along its b.", "The layer's values leave out spin–orbit coupling.", "The shortest contact between the crystal's layers is H–S.", "The layer was relaxed with about 14 Å of vacuum between its images, keeping its symmetry, and wasn't tested for distortions or unstable vibrations. Its cell is converged to about 0.3% by its stress, with any steps made between relaxations in fixed cells.", "The space group and the ground state are the bulk crystal's, as are the sizes of the errors in the later notes, though their warnings about the method hold for the layer too.", "The remaining notes are on the crystal's structure and ground state.", "The gap in r²SCAN+rVV10 is typically 20 to 30% too narrow, by our tests."], "caution": "Some of these results are doubtful; see the notes after them.", "values": {"exfoliation_energy_meV_per_Å2": 34.2, "exfoliation_energy_meV_per_atom": 69, "exfoliation_energy_without_relaxing_the_layer_meV_per_Å2": 49.6, "layer_band_gap_eV": 3.64, "layer_gap_is_direct": null, "layer_least_direct_gap_eV": 3.67, "layer_least_direct_gap_at": "Γ", "layer_band_gap_hse06_eV": 4.28, "layer_ionisation_energy_eV": 5.59, "layer_electron_affinity_eV": 1.94, "layer_magnetic_order": "none", "layer_thickness_between_outermost_nuclei_Å": 4.42, "layer_strain_when_freed_percent": {"least": -3.2, "greatest": -1.2}, "layer_spacing_in_the_crystal_Å": 6.03, "shortest_contact_between_layers_Å": 2.22}, "structure": {"free_layer": {"layer_group_in_its_standard_setting": "p2/b11", "cell": {"a": 8.928, "b": 15.025, "gamma": 90.0}, "columns": ["element", "x", "y", "height_Å"], "atoms": [["Na", 0.0016, 0.0, 0.0], ["Na", 0.0016, 0.5, 0.0], ["Na", 0.4339, 0.75, 0.0], ["Na", 0.5692, 0.25, 0.0], ["Ca", 0.0001, 0.75, 0.0], ["Ca", 0.0031, 0.25, 0.0], ["H", 0.048, 0.3805, -2.212], ["H", 0.9552, 0.8805, -2.212], ["H", 0.0353, 0.6198, -2.185], ["H", 0.9678, 0.1198, -2.185], ["H", 0.254, 0.7701, -2.156], ["H", 0.7492, 0.2701, -2.156], ["H", 0.2819, 0.2379, -1.706], ["H", 0.7213, 0.7379, -1.706], ["H", 0.192, 0.6071, -1.492], ["H", 0.8111, 0.1071, -1.492], ["H", 0.2344, 0.1393, -1.491], ["H", 0.7688, 0.6393, -1.491], ["H", 0.2361, 0.8619, -1.446], ["H", 0.7671, 0.3619, -1.446], ["H", 0.1968, 0.3891, -1.409], ["H", 0.8064, 0.8891, -1.409], ["H", 0.1968, 0.1109, 1.409], ["H", 0.8064, 0.6109, 1.409], ["H", 0.2361, 0.6381, 1.446], ["H", 0.7671, 0.1381, 1.446], ["H", 0.2344, 0.3607, 1.491], ["H", 0.7688, 0.8607, 1.491], ["H", 0.192, 0.8929, 1.492], ["H", 0.8111, 0.3929, 1.492], ["H", 0.2819, 0.2621, 1.706], ["H", 0.7213, 0.7621, 1.706], ["H", 0.254, 0.7299, 2.156], ["H", 0.7492, 0.2299, 2.156], ["H", 0.0353, 0.8802, 2.185], ["H", 0.9678, 0.3802, 2.185], ["H", 0.048, 0.1195, 2.212], ["H", 0.9552, 0.6195, 2.212], ["P", 0.4884, 0.997, -1.132], ["P", 0.5148, 0.497, -1.132], ["P", 0.4884, 0.503, 1.132], ["P", 0.5148, 0.003, 1.132], ["O", 0.1971, 0.2012, -1.469], ["O", 0.806, 0.7012, -1.469], ["O", 0.213, 0.7971, -1.362], ["O", 0.7902, 0.2971, -1.362], ["O", 0.0832, 0.6183, -1.321], ["O", 0.9199, 0.1183, -1.321], ["O", 0.0858, 0.3824, -1.311], ["O", 0.9174, 0.8824, -1.311], ["O", 0.0858, 0.1176, 1.311], ["O", 0.9174, 0.6176, 1.311], ["O", 0.0832, 0.8817, 1.321], ["O", 0.9199, 0.3817, 1.321], ["O", 0.213, 0.7029, 1.362], ["O", 0.7902, 0.2029, 1.362], ["O", 0.1971, 0.2988, 1.469], ["O", 0.806, 0.7988, 1.469], ["S", 0.4205, 0.6078, -1.903], ["S", 0.5827, 0.1078, -1.903], ["S", 0.4257, 0.3805, -1.759], ["S", 0.5774, 0.8805, -1.759], ["S", 0.2644, 0.9978, -1.519], ["S", 0.7388, 0.4978, -1.519], ["S", 0.2644, 0.5022, 1.519], ["S", 0.7388, 0.0022, 1.519], ["S", 0.4257, 0.1195, 1.759], ["S", 0.5774, 0.6195, 1.759], ["S", 0.4205, 0.8922, 1.903], ["S", 0.5827, 0.3922, 1.903]], "relaxed_in": "r²SCAN+rVV10"}, "bulk_crystal": {"cell": {"a": 14.459, "b": 9.22, "c": 14.057, "beta": 115.59}, "sites": [["Na", "4c", 0.25, 0.25, 0], ["Na", "4e", 0, 0.1712, 0.25], ["Ca", "4e", 0, 0.7468, 0.25], ["H", "8f", 0.0384, 0.3098, 0.9726], ["H", "8f", 0.0535, 0.0218, 0.9197], ["H", "8f", 0.065, 0.0359, 0.6279], ["H", "8f", 0.0838, 0.4404, 0.9403], ["H", "8f", 0.145, 0.5026, 0.7994], ["H", "8f", 0.1375, 0.4378, 0.6971], ["H", "8f", 0.199, 0.0685, 0.8273], ["H", "8f", 0.2173, 0.215, 0.7826], ["P", "8f", 0.1999, 0.2368, 0.5426], ["O", "8f", 0.0074, 0.0422, 0.6469], ["O", "8f", 0.0818, 0.3335, 0.937], ["O", "8f", 0.0952, 0.4597, 0.7338], ["O", "8f", 0.1831, 0.1727, 0.8232], ["S", "8f", 0.0642, 0.326, 0.4471], ["S", "8f", 0.1885, 0.0209, 0.5653], ["S", "8f", 0.2222, 0.1633, 0.316]], "relaxed_in": "r²SCAN+rVV10", "starting_structure": "a measured one from the Crystallography Open Database"}}, "ground_state": {"method": "r²SCAN+rVV10", "program": "dft", "energy_above_hull_meV_per_atom": 12, "magnetic_order": "none"}, "notes_on_the_results": {"notes": ["The layer changes its shape when it's freed, with atoms moving by up to 1.1 Å.", "In the search for a better stacking of the layers, at least one stacking formed or broke a bond as its atoms relaxed, and is counted as it was before that.", "The layer's gap comes out indirect, with its valence top at X and its conduction bottom at Γ, but by under 0.1 eV, too little for the method to settle.", "In HSE06, by the DFT code, at the same positions and without spin–orbit coupling, the layer's gap is 4.28 eV, direct or nearly so. The crystal's gap in HSE06 is 4.48 eV."]}, "run_times": {"this_property": ["r²SCAN+rVV10 single point, 18 runs (70 atoms): from 15 s (30 k-points) to 26 s (6 k-points, cell with vacuum) on 16 vCPUs (AMD EPYC), summing to 5.8 min.", "r²SCAN+rVV10 relaxation in a fixed cell, 10 runs (70 atoms): from 33 s (6 k-points, cell with vacuum, 6 steps) to 69 s (6 k-points, cell with vacuum, 12 steps) on 16 vCPUs (AMD EPYC), summing to 8.3 min.", "r²SCAN+rVV10 single point with band energies, 2 runs (70 atoms, 6 k-points, cell with vacuum): 55 s (bands at 20 k-points) and 88 s (bands at 41 k-points) on 16 vCPUs (AMD EPYC).", "HSE06 single point with band energies, 2 runs (70 atoms): 34 s (9 k-points, bands at 4 k-points) and 39 s (2 k-points, bands at 2 k-points, cell with vacuum) on 32 vCPUs.", "Together these used 5.1 vCPU-hours."]}}